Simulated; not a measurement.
{"formula": "InTe", "space_group": "C2/m", "property": "effective masses", "method": {"name": "r²SCAN+rVV10 without spin–orbit coupling or phonons, as the bare bands' conductivity masses, averaged over each edge's carriers at 300 K", "program": "The DFT code and BoltzTraP2 26.3.1", "known_error": "In our tests against HSE06 with spin–orbit coupling, r²SCAN's mean masses were 8% off for the electrons of 12 semiconductors and 13% off for the holes of nine, which were mostly too light."}, "notes": ["A carrier's mass is the harmonic mean over directions.", "The distance to the next band is the least at one k-point, among the states within 0.1 eV of the edge.", "Spin–orbit coupling on its heavy atoms can change the masses markedly.", "Coordinates of k are in the reciprocal axes of the conventional cell.", "The remaining notes are on the crystal's structure and ground state.", "Without spin–orbit coupling, a narrow gap in r²SCAN+rVV10 of a compound of Sb, Te, Hg or Tl can be too wide as well as too narrow."], "caution": "The crystal's structure or ground state is in some doubt; see the notes after the results.", "values": {"electron_mass_mₑ": 0.17, "electron_masses_by_direction_mₑ": {"at 5° from c": 0.28, "across that direction": 0.15}, "electron_mass_within_layers_mₑ": 0.17, "electron_density_of_states_mass_mₑ": 0.17, "effective_density_of_conduction_states_at_300_K_per_cm3": 1.8e+18, "conduction_bottom_at": "zone-boundary point k = (1, 0, −0.5)", "distance_to_the_next_conduction_band_eV": 0.17, "hole_mass_mₑ": 0.51, "hole_masses_by_direction_mₑ": {"along a": 0.23, "along b": 1.0, "normal to the ab plane": 1.8}, "hole_mass_within_layers_mₑ": 0.77, "hole_density_of_states_mass_mₑ": 1.1, "effective_density_of_valence_states_at_300_K_per_cm3": 2.7e+19, "valence_top_at": "zone-boundary point k = (1, 0, −0.5)", "distance_to_the_next_valence_band_eV": 0.05}, "measured": ["Measured on InTe (tetragonal, I4/mcm): electron mass 0.09 m_e.", "Measured on InTe (tetragonal, I4/mcm): hole mass 0.26 m_e.", "Measured on InTe (I4/mcm): hole mass 0.2 m_e (in the basal plane, ARPES)."], "structure": {"cell": {"a": 18.345, "b": 4.315, "c": 10.98, "beta": 101.54}, "sites": [["In", "4i", 0.0669, 0, 0.0871], ["In", "4i", 0.2505, 0, 0.7025], ["In", "4i", 0.3643, 0, 0.5705], ["Te", "4i", 0.0386, 0, 0.3359], ["Te", "4i", 0.3368, 0, 0.949], ["Te", "4i", 0.3519, 0, 0.3095]], "relaxed_in": "r²SCAN+rVV10", "starting_structure": "a calculated one from the Alexandria database"}, "ground_state": {"method": "r²SCAN+rVV10", "program": "dft", "energy_above_hull_meV_per_atom": 6, "magnetic_order": "none"}, "notes_on_the_results": {"notes": ["The remaining notes are on the crystal's structure and ground state.", "The crystal lies 6 meV per atom above another structure of this formula, one built by analogy with a form of InSe, in space group R3m."]}, "run_times": {"this_property": ["r²SCAN+rVV10 single point with band energies, 6 runs (12 atoms, 24 k-points): from 11 s (bands at 36 k-points) to 28 s (bands at 255 k-points) on 16 vCPUs (AMD EPYC), summing to 2.2 min.", "BoltzTraP2, band interpolation and Boltzmann transport (12 atoms, 6 bands, 760 irreducible k-points): 19 s on 4 vCPUs (AMD EPYC).", "Together these used 36 vCPU-minutes."]}}